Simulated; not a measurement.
{"formula": "CaHg3", "space_group": "P6_3/mmc", "property": "optical response and colour of a metal", "method": {"name": "r²SCAN", "program": "dft", "known_error": "In our tests on 21 metals, its reflectance near 633 nm missed the measured one by 4 percentage points in the median, but by 19 to 28 in copper, TiN and AuAl₂, and in an earlier test by 38 in VN."}, "notes": ["The spectrum is that of independent particles, without local fields or spin–orbit coupling. The free electrons' damping isn't calculated, but taken as 0.1 eV. The transitions between bands are smeared by 0.1 eV, and their lifetimes, which would smooth peaks and dips, are left out.", "A reflectance is a flat surface's at normal incidence, and the colour is that of its mirror reflection in daylight. They and ε are means over polarisations. The film is free-standing and has that mean ε, and the sunlight is AM1.5G. The sphere is far smaller than the wavelength, and a value for a range is a mean over photon energy. The dip is the lowest clear local minimum from 390 to 750 nm, and its place is only rough.", "The lowest plasmon is taken as the first energy at which ε₁ rises through zero with an ε₂ under 2, or under 5 if that zero is sharp. The strongest peak of energy loss can lie far higher."], "values": {"unscreened_plasma_energy_of_free_electrons_eV": 5.96, "least_unscreened_plasma_energy_over_polarisations_eV": 5.76, "polarisation_of_plasmon_and_onset": "none, as they are those of the mean ε", "lowest_plasmon_eV": 6.75, "interband_onset_eV": null, "reflectance_percent": {"450 nm": 69, "550 nm": 68, "633 nm": 62, "650 nm": 60}, "permittivity_at_633_nm": {"ε1": -7.7, "ε2": 19}, "dip_in_reflectance": {"wavelength_nm": 660, "reflectance_percent": 60}, "interband_ε2": {"0.5 eV": 97, "0.75 eV": 36, "1 eV": 20, "1.25 eV": 16, "1.5 eV": 12, "2 eV": 19, "3 eV": 6.5, "5 eV": 3.6}, "plasmonic_quality_−ε1/ε2_at_633_nm": 0.41, "colour_CIELAB": {"L*": 86, "a*": -4, "b*": -2, "C*": 4}, "sunlight_absorbed_by_an_opaque_piece_percent": 26, "daylight_through_a_10_nm_film_percent": 24, "width_of_hyperbolic_range_eV": 0.0, "absorption_of_a_small_sphere_in_water_um2_per_um3": {"400 to 700 nm": 20, "700 to 1350 nm": 4.4}, "mean_interband_ε2_from_800_to_2500_nm": 29}, "structure": {"cell": {"a": 6.701, "c": 5.05}, "sites": [["Ca", "2c", "1/3", "2/3", 0.25], ["Hg", "6h", 0.8381, 0.6762, 0.25]], "relaxed_in": "r²SCAN", "starting_structure": "a calculated one from the Materials Project"}, "ground_state": {"method": "r²SCAN", "program": "dft", "energy_above_hull_meV_per_atom": 0, "magnetic_order": "none"}, "notes_on_the_results": {"notes": ["The free electrons' plasma energy is 5.96 eV (5.8 across c and 6.3 along c). With the transitions between bands, the lowest plasmon lies at 6.75 eV, where the mean ε₁ rises through zero and ε₂, with the free electrons' part, is 1.9. By axis, the lowest plasmons are: none under 8 eV (a zero at 6.83 eV is too damped) across c and 6.69 eV along c.", "Up to 8 eV, the mean ε₂ of the transitions between bands has a local peak of 18 at 2.0 eV. It is already over 1 at 0.3 eV, the lowest energy that is looked at, so no onset is given. A clear window, in which it stays under 1 just above the plasmon, is looked for only where the plasmon lies under 5 eV.", "At 633 nm, depending on the polarisation, it reflects 63% across c and 60% along c, a contrast of 3 points.", "The absorption of a small sphere of it in water has no strong, clear peak between 0.5 and 5 eV, but rises to 149 μm² per μm³ by 5 eV. The sphere's plasmon needs ε₁ near −3.5 and a small ε₂.", "From 7.29 eV to 7.77 eV, ε₁ is negative for one polarisation and positive for another, and that is the widest of several such stretches. But to count as hyperbolic it has to be larger in size than ε₂ in both, and no such range is 0.05 eV wide. Within that stretch it comes nearest at 7.48 eV, where ε is 0.13 + 2.3i across c and −0.23 + 2.3i along c."]}, "run_times": {"this_property": ["r²SCAN single point with independent-particle optics (8 atoms, 441 k-points, 65 empty bands): 53 min on 4 vCPUs (AMD EPYC)."]}}